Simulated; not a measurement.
{"formula": "Sr2Pd3ZnAs4", "space_group": "P-4m2", "property": "electric field gradients and quadrupole couplings", "method": {"name": "r²SCAN", "program": "dft", "known_error": "In our tests on 74 crystals, 83 quadrupole couplings of various elements lay typically 10% from the measured ones, and within 25% four times in five, though small ones can be far off."}, "notes": ["The gradients are for atoms at rest. Vzz is the tensor's principal value of largest size. A coupling is the size of eQVzz/h, for the isotope's tabulated quadrupole moment Q (Stone, IAEA, INDC(NDS)-0833, 2021). A site's number counts its element's sites in the structure's order."], "caution": "Some of these results are doubtful; see the notes after them.", "structure": {"cell": {"a": 4.408, "c": 10.36}, "sites": [["Sr", "2g", 0, 0.5, 0.2552], ["Pd", "1a", 0, 0, 0], ["Pd", "2g", 0, 0.5, 0.6201], ["Zn", "1b", 0.5, 0.5, 0], ["As", "1c", 0.5, 0.5, 0.5], ["As", "1d", 0, 0, 0.5], ["As", "2g", 0, 0.5, 0.8641]], "relaxed_in": "r²SCAN", "starting_structure": "a calculated one from the Alexandria database"}, "values": {"sites": {"Sr": {"Vzz_1e21_V_per_m2": 1.36, "asymmetry": 0.97, "isotope": "87Sr", "quadrupole_coupling_size_MHz": 10.1, "highest_NQR_line_MHz": 1.54}, "Pd1": {"Vzz_1e21_V_per_m2": null}, "Pd2": {"Vzz_1e21_V_per_m2": null}, "Zn": {"Vzz_1e21_V_per_m2": -0.06, "asymmetry": 0.0, "isotope": "67Zn", "quadrupole_coupling_size_MHz": 0.168, "highest_NQR_line_MHz": 0.05}, "As1": {"Vzz_1e21_V_per_m2": -13.5, "asymmetry": 0.0, "Vzz_axis": "along c", "isotope": "75As", "quadrupole_coupling_size_MHz": 102, "highest_NQR_line_MHz": 50.8}, "As2": {"Vzz_1e21_V_per_m2": -13.5, "asymmetry": 0.0, "Vzz_axis": "along c", "isotope": "75As", "quadrupole_coupling_size_MHz": 102, "highest_NQR_line_MHz": 50.9}, "As3": {"Vzz_1e21_V_per_m2": 2.6, "asymmetry": 0.79, "Vzz_axis": "at right angles to c", "isotope": "75As", "quadrupole_coupling_size_MHz": 19.6, "highest_NQR_line_MHz": 10.8}}}, "ground_state": {"method": "r²SCAN", "program": "dft", "energy_above_hull_meV_per_atom": 41, "magnetic_order": "none"}, "notes_on_the_results": {"notes": ["In 10²¹ V/m², Vzz comes out as under 0.005 in size at Pd1 and −3.35 (asymmetry 0.12) at Pd2. That isn't given as a value, since it's what is left of large parts that cancel, on which our codes have disagreed.", "By Löwdin's projections, As1's p orbital along the axis of Vzz holds 1.32 electrons, and the two across it 1.10 each on average; As2's p orbital along the axis of Vzz holds 1.31 electrons, and the two across it 1.09 each on average; As3's p orbital along the axis of Vzz holds 1.35 electrons, and the two across it 1.32 each on average. These counts move charge from anions to cations, so they compare only between sites with like neighbours, and to about 0.03 electron. In our tests such counts followed large changes of a gradient, but not always those of about 10%.", "At Sr and Zn, a coarser mesh of k-points may change the gradient by up to a quarter, or by 0.04 × 10²¹ V/m² where it is small.", "Where the asymmetry is near 1, Vzz's sign and axis say little."]}, "run_times": {"this_property": ["r²SCAN single point with electric field gradients, 2 runs (10 atoms): 18 s (968 k-points) and 30 s (1,960 k-points) on 16 vCPUs (AMD EPYC).", "r²SCAN single point (10 atoms, 432 k-points): 41 s on 4 vCPUs (AMD EPYC).", "Together these used 16 vCPU-minutes."]}}